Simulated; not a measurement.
{"formula": "MgS", "space_group": "Fm-3m", "property": "dielectric response", "method": {"name": "r²SCAN perturbation theory, at 0 K", "program": "dft", "known_error": "In our tests against measurements, in r²SCAN, electronic permittivities of main-group and closed-shell compounds were typically 4% too high (65 crystals), and static ones under 20 were 4% off (85, mostly measured at room temperature)."}, "notes": ["The indices and the reflectance, at normal incidence, hold well below the gap and above the vibrations, and the polarisability is by Clausius and Mossotti's relation.", "The listed frequencies are harmonic, at Γ and transverse, with each degenerate set given once. Stability away from Γ wasn't calculated.", "The remaining notes are on the crystal's structure and ground state.", "The gap in r²SCAN is typically 20 to 30% too narrow, by our tests."], "caution": "The crystal's structure or ground state is in some doubt; see the notes after the results.", "structure": {"cell": {"a": 5.204}, "sites": [["Mg", "4a", 0, 0, 0], ["S", "4b", 0.5, 0.5, 0.5]], "relaxed_in": "r²SCAN", "starting_structure": "a measured one from the Crystallography Open Database"}, "values": {"static_permittivity": 14.5, "electronic_permittivity": 4.9, "ionic_permittivity": 9.62, "refractive_index": 2.21, "principal_refractive_indices": [2.213, 2.213, 2.213], "birefringence": 0.0, "reflectance_below_the_gap": 0.143, "electronic_polarisability_Å3_per_formula_unit": 4.75, "static_permittivity_tensor": [[14.5, 0, 0], [0, 14.5, 0], [0, 0, 14.5]], "electronic_permittivity_tensor": [[4.9, 0, 0], [0, 4.9, 0], [0, 0, 4.9]], "born_charges_e": [{"site": "Mg", "mean": 2.31}, {"site": "S", "mean": -2.31}], "infrared_active_frequencies_cm-1": [236], "permittivity_that_each_adds": [9.62], "other_optical_frequencies_cm-1": [], "highest_polar_longitudinal_frequency_cm-1": 407}, "measured": ["The measured highest infrared-active phonon that isn't an LO mode is 240 cm⁻¹, by infrared spectroscopy (quoted by Chmeruk and Núñez-Valdez, arXiv:2212.11645, 2022).", "A measured frequency includes anharmonicity, which a harmonic one leaves out, and a mode that the measurement doesn't see can lie higher.", "Measured: electronic permittivity 5.11 (rock-salt).", "Measured: electronic permittivity 5.1 (rock salt).", "Measured: highest zone-centre phonon 240 cm⁻¹ (infrared spectroscopy).", "Measured: refractive index 2.271 (B1, at 589 nm).", "Measured: refractive index 2.271 (at 589 nm, 298 K).", "Measured: static permittivity 11 (rock salt).", "Measured: zone-centre LO phonon 430 cm⁻¹ (NaCl type)."], "ground_state": {"method": "r²SCAN", "program": "dft", "energy_above_hull_meV_per_atom": 0, "magnetic_order": "none"}, "notes_on_the_results": {"notes": ["The ions' part of the static permittivity comes from the vibration at 236 cm⁻¹, whose kinetic energy is 57% Mg and 43% S.", "The structure's symmetry forbids piezoelectricity.", "The remaining notes are on the crystal's structure and ground state.", "Learned potentials relaxed some other structures of this formula and put them higher, and DFT didn't calculate them, so one may still be lower."]}, "run_times": {"this_property": ["r²SCAN DFPT Γ-point phonons, permittivity and Born charges with their ground state (2 atoms, 6×6×6 k-mesh, 6×6×6 k-mesh for the field's response in a reduced basis): 10 s on 4 vCPUs (AMD EPYC)."]}}